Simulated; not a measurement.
{"formula": "Ni2CuSb", "space_group": "I4/mmm", "property": "optical response and colour of a metal", "method": {"name": "r²SCAN", "program": "dft", "known_error": "In our tests on 21 metals, its reflectance near 633 nm missed the measured one by 4 percentage points in the median, but by 19 to 28 in copper, TiN and AuAl₂, and in an earlier test by 38 in VN."}, "notes": ["The spectrum is that of independent particles, without local fields or spin–orbit coupling. The free electrons' damping isn't calculated, but taken as 0.1 eV. The transitions between bands are smeared by 0.1 eV, and their lifetimes, which would smooth peaks and dips, are left out.", "A reflectance is a flat surface's at normal incidence, and the colour is that of its mirror reflection in daylight. They and ε are means over polarisations. The film is free-standing and has that mean ε, and the sunlight is AM1.5G. The sphere is far smaller than the wavelength, and a value for a range is a mean over photon energy. The dip is the lowest clear local minimum from 390 to 750 nm, and its place is only rough.", "r²SCAN puts the filled d bands of Cu too high, so any transitions from them begin too low, in a true metal by some tenths of an eV.", "The lowest plasmon is taken as the first energy at which ε₁ rises through zero with an ε₂ under 2, or under 5 if that zero is sharp. The strongest peak of energy loss can lie far higher. Over 8 eV ε₁ often grazes zero, so the plasmon can be many eV wide, and another zero could have counted. Its energy hasn't been tested against measurement."], "values": {"unscreened_plasma_energy_of_free_electrons_eV": 6.68, "least_unscreened_plasma_energy_over_polarisations_eV": 6.62, "lowest_plasmon_eV": 19.4, "interband_onset_eV": null, "reflectance_percent": {"450 nm": 49, "550 nm": 42, "633 nm": 26, "650 nm": 27}, "permittivity_at_633_nm": {"ε1": 3.7, "ε2": 5.9}, "dip_in_reflectance": {"wavelength_nm": 640, "reflectance_percent": 26}, "interband_ε2": {"0.5 eV": 5.9, "0.75 eV": 2.3, "1 eV": 2.3, "1.25 eV": 5.9, "1.5 eV": 7.5, "2 eV": 5.7, "3 eV": 11, "5 eV": 9.5}, "colour_CIELAB": {"L*": 69, "a*": -11, "b*": -10, "C*": 14}, "sunlight_absorbed_by_an_opaque_piece_percent": 42, "daylight_through_a_10_nm_film_percent": 36, "absorption_of_a_small_sphere_in_water_um2_per_um3": {"400 to 700 nm": 17, "700 to 1350 nm": 12}, "mean_interband_ε2_from_800_to_2500_nm": 4.3}, "structure": {"cell": {"a": 4.203, "c": 5.886}, "sites": [["Ni", "4d", 0, 0.5, 0.25], ["Cu", "2a", 0, 0, 0], ["Sb", "2b", 0, 0, 0.5]], "relaxed_in": "r²SCAN", "starting_structure": "a calculated one from the Alexandria database"}, "ground_state": {"method": "r²SCAN", "program": "dft", "energy_above_hull_meV_per_atom": 67, "magnetic_order": "none"}, "notes_on_the_results": {"notes": ["The free electrons' plasma energy is 6.68 eV (6.7 across c and 6.6 along c). The mean ε₁ first rises through zero at 1.83 eV, but with an ε₂ of 5.7 that is too damped to count as a plasmon. The lowest zero that is sharp, or has little loss, is the plasmon at 19.40 eV.", "Up to 8 eV, the mean ε₂ of the transitions between bands has local peaks of 7.7 at 1.4 eV, 16 at 2.5 eV, 10 at 5.6 eV and 12 at 7.4 eV. It is already over 1 at 0.3 eV, the lowest energy that is looked at, so no onset is given. A clear window, in which it stays under 1 just above the plasmon, is looked for only where the plasmon lies under 5 eV.", "Between 0.5 and 5 eV, a small sphere of it in water absorbs with its most prominent peak at 1.75 eV, where its cross-section for each volume is 29 μm² per μm³ and ε is −2.2 + 6.2i for the polarisation that absorbs most. By 5 eV that cross-section has risen further, to 37. The sphere's plasmon needs ε₁ near −3.5 and a small ε₂.", "From 3.27 eV to 3.33 eV, ε₁ is negative for one polarisation and positive for another. But to count as hyperbolic it has to be larger in size than ε₂ in both, and no such range is 0.05 eV wide. Within that stretch it comes nearest at 3.30 eV, where ε is −0.10 + 8.9i across c and 0.11 + 8.9i along c.", "The remaining notes are on the crystal's structure and ground state.", "The crystal's structure is within 0.1 Å of space group Fm-3m."]}, "run_times": {"this_property": ["r²SCAN single point with independent-particle optics (4 atoms, 1,152 k-points, 576-point k-mesh for the optics, 64 bands, k·p interpolation between the k-points): 52 s on 4 vCPUs (Intel Xeon)."]}}